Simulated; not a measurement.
{"formula": "CaFeP2O7", "space_group": "P-1", "property": "effective masses", "method": {"name": "r²SCAN+U without spin–orbit coupling or phonons, as the bare bands' conductivity masses, averaged over each edge's carriers at 300 K", "program": "The DFT code and BoltzTraP2 26.3.1"}, "notes": ["A carrier's mass is the harmonic mean over directions.", "The distance to the next band is the least at one k-point, among the states within 0.1 eV of the edge.", "The moments are held in their order, which a real crystal may have lost at 300 K. Another order, even of nearly the same energy, can halve or double a heavy mass.", "Values are capped at 50 mₑ. A heavier mass is only rough, and the interpolation's noise can make it far too light.", "These masses can depend strongly on the U, and with the same U two codes differed by a quarter in one of our tests. Real carriers in such a crystal may hop as small polarons, which are left out.", "The remaining notes are on the crystal's structure and ground state.", "In our tests on oxides, the gap in r²SCAN with a U missed measured ones by 0.5 eV on average, and was about as often too wide as too narrow.", "r²SCAN+U can choose the wrong magnetic order, or give one to a crystal that really has none."], "caution": "Some of these results are doubtful; see the notes after them.", "values": {"electron_mass_mₑ": 17, "electron_masses_by_direction_mₑ": {"at 14° from the normal to the ab plane": 13, "at 15° from the normal to the bc plane": 16, "at 2° from b": 28}, "electron_density_of_states_mass_mₑ": 5.6, "effective_density_of_conduction_states_at_300_K_per_cm3": 3.3e+20, "distance_to_the_next_conduction_band_of_its_spin_eV": 0.0, "hole_mass_mₑ": "over 50", "hole_masses_by_direction_mₑ": {"at 6° from [1−10]": "over 50", "at 12° from [111]": "over 50", "at 6° from [11−1]": "over 50"}, "hole_density_of_states_mass_mₑ": 37, "effective_density_of_valence_states_at_300_K_per_cm3": 5.6e+21, "distance_to_the_next_valence_band_of_its_spin_eV": 0.0}, "structure": {"cell": {"a": 5.93, "b": 6.522, "c": 7.511, "alpha": 81.77, "beta": 86.76, "gamma": 70.23}, "sites": [["Ca", "2i", 0.1905, 0.3361, 0.3288], ["Fe", "2i", 0.2334, 0.8722, 0.8046], ["P", "2i", 0.2683, 0.7905, 0.399], ["P", "2i", 0.3338, 0.3386, 0.8795], ["O", "2i", 0.1246, 0.0118, 0.2982], ["O", "2i", 0.1198, 0.6461, 0.4619], ["O", "2i", 0.1611, 0.5758, 0.8534], ["O", "2i", 0.2262, 0.1787, 0.8234], ["O", "2i", 0.4157, 0.8136, 0.5501], ["O", "2i", 0.4331, 0.2761, 0.0693], ["O", "2i", 0.4448, 0.6541, 0.2537]], "relaxed_in": "r²SCAN+U (U = 2.5 eV on Fe)", "starting_structure": "a calculated one from the Alexandria database"}, "ground_state": {"method": "r²SCAN+U", "program": "dft", "energy_above_hull_meV_per_atom": 16, "magnetic_order": "antiferromagnetic"}, "notes_on_the_results": {"notes": ["Holes: 520 mₑ at 6° from [1−10], 4500 at 12° from [111] and 21000 at 6° from [11−1], with a harmonic mean of 1400. Their density-of-states mass, with all bands and valleys, is 36.6 mₑ. At the edge's own wavevector, the next band of its spin lies 0.01 eV lower. Among the states within 0.1 eV of the edge, that vertical distance falls to zero.", "The magnetic cell is twice as large as the crystal's primitive cell. That folds the bands, so the next band can be the same one, brought from another wavevector.", "A check of the slopes at some points suggests that the interpolation makes the holes about 8% too heavy.", "The remaining notes are on the crystal's structure and ground state.", "The crystal lies 16 meV per atom above another structure of this formula, one from the Materials Project in space group P-1 too but with its atoms arranged differently."], "on_the_method": {"known_error": "We have no test on magnets or on bands as narrow as its electrons' and holes', whose masses depend strongly on the functional and the U, and whose real carriers often hop as small polarons."}}, "run_times": {"this_property": ["r²SCAN+U single point with band energies, 5 runs (44 atoms, 84 k-points, spin-polarised): from 44 s (bands at 7 k-points) to 5.5 min (bands at 320 k-points) on 16 vCPUs (AMD EPYC), summing to 14 min.", "BoltzTraP2, band interpolation and Boltzmann transport (44 atoms, 16 bands, 89 irreducible k-points): 6 s on 4 vCPUs (AMD EPYC).", "Together these used 3.6 vCPU-hours."]}}